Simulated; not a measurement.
{"formula": "Eu2Au2Sn5", "space_group": "P2_1/m", "property": "Mössbauer parameters", "of": {"nucleus": "119Sn"}, "method": {"name": "r²SCAN", "program": "dft", "known_error": "In our tests its isomer shifts missed 27 measured ones by 0.12 mm/s on average, and its splittings were typically a quarter off, and too large for tin(II)."}, "notes": ["The parameters are for atoms at rest. Velocities are for the γ ray of 23.87 keV. The splitting has the sign of eQVzz, for the excited level's tabulated quadrupole moment Q of −132 mb (Stone, IAEA, INDC(NDS)-0833, 2021). A site's number counts its element's sites in the structure's order.", "The hyperfine field rests on the calculated magnetic order, leaves out its orbital and dipolar parts, and isn't given as a value. At Sb in Pd₂MnSb it was 15% too large (Phys. Rev. C 13, OSTI 7362589).", "The isomer shift is against CaSnO₃ or SnO₂, from the density at the nucleus by a straight line that is fitted to the measured shifts of 27 sites. How well it ranks similar crystals hasn't been tested.", "Spin–orbit coupling is left out, which can move the gradients at and beside Eu, Au and Sn. In our tests it moved some heavy elements' by next to nothing, and Bi's in Bi₂Se₃ by over half.", "The gradients are those of the magnetic state, whose order, uneven filling of the orbitals or slight distortion can give a site a gradient or an asymmetry that the structure's symmetry forbids.", "Where the asymmetry is near 1, the signs and Vzz's axis say little.", "The remaining notes are on the crystal's structure and ground state.", "So a metal's formation energy can be about 0.1 eV too high for each Sn atom, as our fit to measured intermetallics also finds, with a wide scatter. That changes its energy above the hull only where elemental Sn is a competing phase.", "r²SCAN can choose the wrong magnetic order in a metal."], "caution": "The crystal's structure or ground state is in some doubt; see the notes after the results.", "values": {"sites": {"Sn1": {"isomer_shift_mm_per_s": 1.95, "quadrupole_splitting_mm_per_s": 0.21, "Vzz_1e21_V_per_m2": -2.27, "asymmetry": 0.82, "Vzz_axis": "along b", "contact_hyperfine_field_T": null}, "Sn2": {"isomer_shift_mm_per_s": 2.46, "quadrupole_splitting_mm_per_s": 0.94, "Vzz_1e21_V_per_m2": -11.3, "asymmetry": 0.01, "Vzz_axis": "at 44° to its shortest bond (to Sn)", "contact_hyperfine_field_T": null}, "Sn3": {"isomer_shift_mm_per_s": 2.38, "quadrupole_splitting_mm_per_s": 1.15, "Vzz_1e21_V_per_m2": -13.9, "asymmetry": 0.07, "Vzz_axis": "at 22° to its shortest bond (to Au)", "contact_hyperfine_field_T": null}, "Sn4": {"isomer_shift_mm_per_s": 2.54, "quadrupole_splitting_mm_per_s": -1.35, "Vzz_1e21_V_per_m2": 14.7, "asymmetry": 0.82, "Vzz_axis": "at 51° to its shortest bond (to Au)", "contact_hyperfine_field_T": null}, "Sn5": {"isomer_shift_mm_per_s": 2.22, "quadrupole_splitting_mm_per_s": 1.27, "Vzz_1e21_V_per_m2": 13.3, "asymmetry": 0.99, "contact_hyperfine_field_T": null}}, "mean_isomer_shift_mm_per_s": 2.31}, "structure": {"cell": {"a": 9.506, "b": 4.602, "c": 10.451, "beta": 91.64}, "sites": [["Eu", "2e", 0.0988, 0.25, 0.2522], ["Eu", "2e", 0.6369, 0.25, 0.2539], ["Au", "2e", 0.1498, 0.25, 0.8745], ["Au", "2e", 0.8229, 0.25, 0.5274], ["Sn", "2e", 0.1068, 0.25, 0.6155], ["Sn", "2e", 0.3825, 0.25, 0.4846], ["Sn", "2e", 0.3969, 0.25, 0.0205], ["Sn", "2e", 0.6315, 0.25, 0.74], ["Sn", "2e", 0.8681, 0.25, 0.9767]], "relaxed_in": "r²SCAN", "starting_structure": "a measured one from the Crystallography Open Database"}, "ground_state": {"method": "r²SCAN", "program": "dft", "energy_above_hull_meV_per_atom": 22, "magnetic_order": "antiferromagnetic", "kind_of_order_is_decided_in_this_method": false}, "notes_on_the_results": {"notes": ["At Sn1, a coarser mesh of k-points changes the quadrupole splitting by 0.02 mm/s.", "At Sn1 the calculation gives a contact hyperfine field of size 6.2 T.", "At Sn2 the calculation gives a contact hyperfine field of size 1.5 T.", "At Sn3 the calculation gives a contact hyperfine field of size 6.1 T.", "At Sn4 the calculation gives a contact hyperfine field of size 1.7 T.", "At Sn5 the asymmetry is so near 1 that the quadrupole splitting and Vzz have no sign.", "At Sn5 the calculation gives a contact hyperfine field of size 0.5 T.", "By Löwdin's projections, Sn3's valence shell holds 1.50 s and 2.57 p electrons, of which the p orbital along the axis of Vzz holds 0.99 electrons, and the two across it 0.79 each on average; Sn4's valence shell holds 1.53 s and 2.48 p electrons, of which the p orbital along the axis of Vzz holds 0.69 electrons, and the two across it 0.89 each on average; Sn5's valence shell holds 1.49 s and 2.74 p electrons, of which the p orbital along the axis of Vzz holds 0.80 electrons, and the two across it 0.97 each on average. These counts move charge from anions to cations, so they compare only between sites with like neighbours, and to about 0.03 electron. In our tests such counts followed large changes of a gradient, but not always those of about 10%. In a few test crystals an s electron was worth about +3.6 mm/s of shift, and a p electron −0.4.", "The remaining notes are on the crystal's structure and ground state.", "The magnetic order is undecided, since the lowest states are too close to rank with confidence.", "Spin–orbit coupling takes the ground state's density of states at the Fermi level from 0.45 to 0.55 per eV per atom."]}, "run_times": {"this_property": ["r²SCAN single point with electric field gradients, 2 runs (36 atoms, spin-polarised): 2.8 min (60 k-points) and 19 min (120 k-points) on 16 vCPUs (AMD EPYC).", "r²SCAN single point (36 atoms, 120 k-points, spin-polarised): 20 min on 16 vCPUs (AMD EPYC).", "Together these used 11 vCPU-hours."]}}